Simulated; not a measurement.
{"step": "Al(CH3)* + H* → Al* + CH4*", "face": "Rh(211)", "about": "Part of a network of reactions for the thermal atomic layer deposition of Rh on itself. The slab was cut from the crystal at rev-vdW-DF2's lattice (a = 3.811 Å), and is 8.4 Å thick, with its lowest 50% of atoms held. It has (111) terraces three atoms wide, between (100) steps. In rev-vdW-DF2's tests of this slab with Cl, CO and an adatom, a finer k-mesh than the energies' moved an energy of adsorption by up to 0.02 eV (1.3%), a wider cell (where the site was the same) by 0.006 eV (0.4%), and more held layers by 0.03 eV (1.7%), where the percentages are of those energies' mean size. The clean slab has no moment in rev-vdW-DF2, but r²SCAN+rVV10 has a magnetic state that is 2 meV an atom lower, which isn't used.", "method": "Plane-wave PAW DFT in our DFT code. rev-vdW-DF2 made the structures and vibrations, from starts that learned potentials proposed, and r²SCAN+rVV10, optB88-vdW and RPBE are single points on those structures. optB88-vdW is close kin to rev-vdW-DF2, so their agreement shows little, and RPBE has no dispersion, so it binds large fragments too weakly. A star marks what is adsorbed. Each fragment is alone in its cell on a clean face, where a film that grows is crowded and rough. Energies are electronic, with no zero-point energy unless they say so. The slab is Rh72, with its lowest 36 atoms held, in a cell of 1.07 nm² by 27.5 Å, with a dipole correction. Its k-mesh is 2×2 shifted for structures and 3×3 for energies, which are extrapolated from a Gaussian smearing of 0.2 eV. Each energy had a search for lower electronic states. rev-vdW-DF2's also tested for a magnet, and the other methods have spin only where it found one. Wavenumbers are with the slab held still, so by the reduced mass the stretch of a bond to one of its atoms is too low, by up to about half where that atom is much the lighter. Reactants and products are each at their lowest found, and apart, from runs that aren't among those timed here. Atoms count as bonded within 1.22 times the sum of their covalent radii plus 0.1 Å, and hollows of different stacking aren't told apart.", "search": "The learned potential PET-MAD began 18 scans and 40 guesses with the bonds half made, and refined the lowest, which it also tried at 24 other places. Another learned potential climbed from 32 copies of the lowest tops. DFT tried 2 of the lowest paths, and a lower one may exist. Moves between sites and conformers are taken to be faster than the step. One calculator jumped between all these structures, which is the likely cause of any warning on its trajectory's energy.", "known_errors": ["Against 15 barriers of small molecules on Ru, Rh, Ir and NiAl, derived from measurements (three are those of functionals that match molecular beams, one of them RPBE), the mean absolute error was 0.41 eV (46% of the mean size) in rev-vdW-DF2, 0.50 (55%) in r²SCAN+rVV10, 0.35 (39%) in optB88-vdW and 0.16 (18%) in RPBE. On average rev-vdW-DF2 put the 7 from the gas 0.56 eV (77%) too low, the 5 splittings on the surface 0.29 eV (31%) too low and the 3 recombinations 0.28 eV (22%) too high. In rev-vdW-DF2, 29 differences between them of over 0.2 eV (0.87 on average) were 58% off, and 86% had the right sign. So rev-vdW-DF2 missed our pass mark (0.2 eV and 25%, with differences under 50% off and 85% right in sign). RPBE met it. Trends between faces are barely tested. No measured case had a halogen, a precursor or a large ligand, or was on Mo or a silicide.", "In all 26 whole reactions that were checked against tabulated enthalpies (of metal halides, carbonyls and RuO₄), all four methods put the way from the gaseous precursor to the film too far uphill, by a mean 1.6 to 1.9 eV a molecule (47% to 57% of the mean size). Their spread doesn't show this error, and how it's shared among the steps is unknown.", "A random 162 steps were searched again on PET-MAD alone, about three times as hard and from another seed. In rev-vdW-DF2 its top was over 0.1 eV lower (about 14% of a typical barrier) in 24, and that much higher in 11. Only 10 of the lower ones were converged saddles that lead to the products, and those were at most 0.5 eV lower.", "As a test of the program alone, VASP made r²SCAN+rVV10 single points on the same structures for 1099 steps of smaller fragments without spin. Its barriers differed from our DFT code's by a mean 0.004 eV (0.6% of their mean size), and by at most 0.03."], "outcome": "The top is a saddle that was converged on DFT's forces, with a negative curvature along its mode. DFT relaxations from its two sides gave the structures before and after it. Those could stop at 0.05 eV/Å, so either may be a shelf and no true minimum.", "top_above_the_reactants_eV": {"rev-vdW-DF2": 1.17, "r²SCAN+rVV10": 1.24, "optB88-vdW": 1.21, "RPBE": 1.22, "range": "0.07 eV, 6% of their mean size (0.07 eV without RPBE)"}, "reaction_energy_eV": {"rev-vdW-DF2": 0.18, "r²SCAN+rVV10": 0.24, "optB88-vdW": 0.18, "RPBE": 0.24, "range": "0.06 eV, 29% of their mean size (0.06 eV without RPBE)", "signs": "agree"}, "rates": {"about": "By transition-state theory, at kT/h over the highest in free energy of the top and the two sides, with no tunnelling, diffusion or count of equivalent paths. Where two fragments meet, a constant is per site, and is to be multiplied by both coverages. The adsorbate's atoms vibrate harmonically on a rigid slab, with imaginary modes and those under 50 cm⁻¹ raised to that, which understates the entropy of what is loosely bound.", "°C": [200, 300, 400], "forward": {"rev-vdW-DF2_zero_point_change_to_the_top_eV": -0.03, "rev-vdW-DF2_prefactor_over_the_top_at_300_°C_per_s": "1.9e+12", "log10_rate_constant_per_s": {"rev-vdW-DF2": [0.2, 2.3, 3.8], "r²SCAN+rVV10": [-0.6, 1.7, 3.3], "optB88-vdW": [-0.3, 1.9, 3.5], "RPBE": [-0.4, 1.8, 3.4], "range": [0.8, 0.6, 0.5], "range_without_RPBE": [0.8, 0.6, 0.5]}}, "backward": {"rev-vdW-DF2_zero_point_change_to_the_top_eV": -0.14, "rev-vdW-DF2_prefactor_over_the_top_at_300_°C_per_s": "5.3e+11", "log10_rate_constant_per_s": {"rev-vdW-DF2": [2.8, 4.3, 5.5], "r²SCAN+rVV10": [2.6, 4.2, 5.4], "optB88-vdW": [2.3, 3.9, 5.1], "RPBE": [2.8, 4.3, 5.5], "range": [0.5, 0.4, 0.4], "range_without_RPBE": [0.5, 0.4, 0.4]}}}, "in_rev-vdW-DF2": {"apart": {"Al(CH3)*": "Al to 5 Rh", "H*": "H to 2 Rh", "Al*": "Al to 5 Rh", "CH4*": "no bond to the slab"}, "along_the_path": {"before": {"eV_against_the_top_on_the_structures_mesh": -1.11, "parting_Al1–C2_Å": 1.97, "forming_C2–H6_Å": 3.61, "bonded": "Al to 5 Rh; H to 3 Rh"}, "top": {"eV_against_the_top_on_the_structures_mesh": 0.0, "parting_Al1–C2_Å": 2.14, "forming_C2–H6_Å": 1.52, "bonded": "Al to 5 Rh; H to 1 Rh"}, "after": {"eV_against_the_top_on_the_structures_mesh": -0.85, "parting_Al1–C2_Å": 3.3, "forming_C2–H6_Å": 1.1, "bonded": "Al to 5 Rh"}}, "at_the_top": {"bonds_to_the_slab_Å": {"Al1–Rh(s)": [2.5, 2.5, 2.56, 2.56, 2.67], "H6–Rh(s)": [1.82]}, "own_bonds_Å": {"Al1–C2": 2.14, "C2–H3": 1.1, "C2–H4": 1.1, "C2–H5": 1.1, "Al1–H6": 1.84}, "bader_charge_e": 1.5, "bader_charges_e": {"Al1": 1.89, "C2": -0.52, "H3": 0.04, "H4": 0.04, "H5": 0.06, "H6": -0.01}, "work_function_eV": {"clean": 5.15, "with_it": 4.67}, "d_band_centre_of_the_bonded_atoms_when_clean_eV": -1.76, "largest_move_of_a_slab_atom_Å": 0.12, "wavenumbers_cm-1": "1109i 60 90 167 196 232 269 399 463 766 840 1082 1256 1392 1434 2918 3019 3026", "structure_Å": "Al1 0.00 0.00 0.66; C2 0.69 0.87 2.49; H3 1.08 -0.07 2.91; H4 -0.32 1.11 2.87; H5 1.36 1.68 2.80; H6 1.12 1.38 1.13; Rh(s) 1.19 -0.74 -1.40; Rh(s) -0.96 1.02 -1.41; Rh(s) 1.49 1.82 -0.60; Rh(s) -2.36 -0.75 0.02; Rh(s) -0.26 -2.46 0.02"}}, "run_times": ["a search for a fragment's poses with the learned potential PET-MAD (77 atoms): 214 s on 16 vCPUs (AMD EPYC).", "a search for a step's saddles with the learned potential PET-MAD (78 atoms): 1,579 s on 16 vCPUs (Intel Xeon).", "rev-vdW-DF2 search for a saddle and its ends in our DFT code, with the learned potential PET-MAD choosing the steps (78 atoms): 1,122 s on 16 vCPUs (Intel Xeon).", "rev-vdW-DF2 relaxation of a slab in our DFT code (72 atoms): 34 s on 16 vCPUs (AMD EPYC).", "rev-vdW-DF2 single point on a slab in our DFT code, with a search for lower electronic states, 3 runs (72 to 78 atoms): 21 to 399 s each on 16 vCPUs (AMD EPYC).", "r²SCAN+rVV10 single point on a slab in our DFT code, with a search for lower electronic states, 2 runs (72 to 78 atoms): 139 to 333 s each on 16 vCPUs (AMD EPYC).", "optB88-vdW single point on a slab in our DFT code, with a search for lower electronic states, 2 runs (72 to 78 atoms): 38 to 75 s each on 16 vCPUs (AMD EPYC).", "RPBE single point on a slab in our DFT code, with a search for lower electronic states, 2 runs (72 to 78 atoms): 29 to 73 s each on 16 vCPUs (AMD EPYC, Intel Xeon).", "searches for saddles and their ends with a learned potential, and not DFT (78 atoms): 36 s on one shared H100.", "rev-vdW-DF2 force constants of an adsorbate by finite differences in our DFT code (78 atoms): 1,847 s on 16 vCPUs (Intel Xeon)."]}